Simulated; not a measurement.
{"material": "amorphous InGaZnO₄", "defect": "interstitial F", "method": "These results are calculated by density functional theory, in the hybrid HSE06 unless a key names another functional. The film is modelled by 6 periodic cells, with no surface, which were chosen from 8 for a low energy and a wide gap. First the learned potential PET-MAD-S 1.6 quenched them from the melt at about 60 K/ps, with springs to keep hot anions from pairing. r²SCAN then aged each by keeping whichever of over 100 local disturbances lowered it, and r²SCAN+rVV10 relaxed it to zero stress. Plain r²SCAN then relaxed its atoms once more. Each site is a random hollow of a cell. The film only relaxes about the defect, and isn't melted or annealed with it, so an impurity that was there during growth may be bonded otherwise. The search can move the defect by a bond or more, and to another place at each charge. Our plane-wave PAW DFT code relaxed each charge at fixed volume and spin, first in r²SCAN (500 eV) from distorted starts and from the neighbouring charges' structures, and then in HSE06 (450 eV) from the best of those, at the k-point (¼, ¼, ¼), with Γ too for the band edges. Spin–orbit coupling and zero-point motion are left out. Charged cells have Kumagai and Oba's correction, and vertical levels that of Gake et al., both in our own code, with the film's dielectric constants from perturbation theory in r²SCAN, at Γ in one to three of its cells.", "known_error": "In our tests, mostly on vacancies, H and main-group guests in oxides and nitrides, a site's thermodynamic level in HSE06 moved by 0.05 eV in VASP at the same structures (root mean square), by 0.2 in a cell four times as large, and by 0.2 with 60% more starts, which moved a mean of six sites by 0.1. Most hardly moved, and a few by 1 eV or more. Those starts moved HSE06's vertical levels by 0.4 eV, and formation energies in both HSE06 and r²SCAN by 0.2, apart from two sites in Si₃N₄. Where we compared them, HSE06's gaps of such cells lay from about 1.5 eV under measured ones (SiO₂ and AlN) to about 1 over (Nb₂O₅), so whether a level near an edge is in a real film's gap isn't settled.", "check_against_measurements": "In HSE06, eleven vertical levels in amorphous oxides were 0.9 eV from measured absorption, photoemission and detrapping energies (root mean square), which misses our bar of 0.6, though an absorption also has the attraction that these leave out. The error in a change was 1.2 eV, against 2.1 for predicting none. HSE06's thermodynamic levels in two silicate glasses failed against redox potentials in melts: under 80% of pairs were in order, and changes were worse than predicting none. A melt compensates each charge and these cells don't, and the errors follow the defect's charge, by about 1 eV for each unit.", "definitions": "A level is the Fermi level at which two relaxed charges are equal in energy, whatever barrier lies between them. A vertical level keeps the atoms of its first charge, and has no attraction between electron and hole. Each method's edges are its own highest filled and lowest empty levels of the same cell with nothing added. They can be tail states, and they and the film's own traps can lie on the miscoordinated atoms that a fast quench leaves. U is the level at which a charge gains an electron less that at which it loses one. It is given only at sites where every carrier is on or beside the defect, so its mean needn't be the difference of the mean levels. A carrier counts as spread if under about half of it lies in a sphere of 15 atoms' volume. So small a cell can't hold a shallow, hydrogen-like state. A state with no unpaired electron is spin-restricted. Each method has its own state of each charge, which is the lowest that it found, except that one with a spread carrier has to be 0.7 eV lower to count, and one with a carrier trapped elsewhere 0.5 eV. Charges that weren't tried can be lower, as the film itself can trap further carriers. A bond is any contact within 0.45 Å of the covalent radii's sum that no third atom bridges at over 80°. Formation energies have the Fermi level at the method's own valence edge, and exchange atoms with F₂ molecules. They leave out what the glass itself gained, where undoing the defect shows a gain. An atom's spin or share is that in its Voronoi cell.", "charges_tried": ["0", "−1"], "site": "4 of 6", "place_angstrom": [4.47, 0.85, 4.49], "the_host_cells_atoms_by_number_of_bonds_in_r2scan": {"Ga": {"4": 9, "5": 5, "6": 1}, "In": {"5": 5, "6": 10}, "O": {"3": 24, "4": 36}, "Zn": {"4": 11, "5": 4}}, "structure_before_relaxing_made_from_the_r2scan_host": {"lattice_angstrom": [[10.903, -0.011, -0.027], [-0.012, 10.698, -0.102], [-0.027, -0.1, 10.955]], "positions_angstrom": {"Ga1": [5.69, 5.49, 4.15], "Ga2": [9.83, 1.01, 4.79], "Ga3": [9.52, 4.23, 11.1], "Ga4": [4.11, -0.54, 3.29], "Ga5": [3.78, 9.61, 0.17], "Ga6": [2.34, 6.7, 9.95], "Ga7": [9.78, 8.36, 5.24], "Ga8": [8.16, 7.44, -0.08], "Ga9": [10.02, 4.22, 5.88], "Ga10": [1.46, 1.82, 6.13], "Ga11": [1.55, 4.39, 7.52], "Ga12": [-0.01, 6.71, 0.47], "Ga13": [7.14, 2.9, 5.71], "Ga14": [5.01, 8.21, 5.47], "Ga15": [5.27, 1.11, 8.09], "In16": [8.59, 1.51, 8.51], "In17": [2.72, 9.09, 8.07], "In18": [6.26, 4.55, 12.26], "In19": [7.21, 10.22, 10.59], "In20": [3.75, 6.66, 1.92], "In21": [1.58, 0.93, 1.96], "In22": [7.14, 10.53, 5.3], "In23": [9.68, 1.56, 0.81], "In24": [7.26, 4.57, 8.95], "In25": [11.16, 9.44, 10.3], "In26": [0.88, 8.36, 2.6], "In27": [9.12, 5.59, 3.28], "In28": [4.13, 5.8, 7.1], "In29": [4.2, 4.17, -1.23], "In30": [3.87, 2.98, 3.33], "O31": [9.85, 7.59, 10.16], "O32": [3.21, 2.49, 10.66], "O33": [10.76, 5.06, 7.33], "O34": [8.02, 0.63, 1.49], "O35": [9.54, 3.87, 1.92], "O36": [7.96, 1.67, 4.49], "O37": [6.08, 3.6, 10.45], "O38": [9.01, 0.54, 6.68], "O39": [3.69, 0.23, 8.37], "O40": [5.23, 7.38, 3.78], "O41": [9.3, 10.7, 9.89], "O42": [10.69, 9.85, 1.39], "O43": [1.63, 2.57, 7.81], "O44": [3.7, 7.79, 6.78], "O45": [4.45, 4.93, 2.85], "O46": [3.91, 9.66, 4.97], "O47": [2.21, 10.51, 0.02], "O48": [7.72, 8.63, 1.25], "O49": [5.56, 3.63, 4.93], "O50": [2.52, 4.99, 6.0], "O51": [9.61, 8.48, 7.1], "O52": [2.04, 9.99, 3.12], "O53": [8.32, 4.37, 5.25], "O54": [5.74, 2.71, 2.07], "O55": [2.07, 6.73, 3.03], "O56": [0.3, 5.04, -0.19], "O57": [-0.04, 4.95, 4.36], "O58": [3.71, 8.11, 9.82], "O59": [3.05, 5.4, 11.16], "O60": [10.59, 1.43, 3.07], "O61": [8.25, 6.23, 7.98], "O62": [0.65, 8.06, 4.85], "O63": [8.11, 5.48, 10.88], "O64": [6.79, 0.59, 8.94], "O65": [1.24, 7.59, 8.7], "O66": [5.65, 6.68, 0.85], "O67": [0.68, 2.01, 0.3], "O68": [3.73, 1.06, 2.41], "O69": [1.96, 3.17, 2.44], "O70": [5.79, 6.15, 5.9], "O71": [6.55, 8.85, 6.33], "O72": [7.79, 3.18, 7.49], "O73": [5.41, 5.67, 8.77], "O74": [10.7, 2.55, 5.58], "O75": [2.7, 5.26, 8.66], "O76": [1.02, 10.36, 8.58], "O77": [4.71, 2.93, 8.02], "O78": [8.9, 2.84, 10.13], "O79": [7.13, 5.43, 2.98], "O80": [0.73, 0.15, 5.84], "O81": [7.06, 8.27, 9.62], "O82": [9.15, 9.87, 4.26], "O83": [2.93, 2.13, 5.09], "O84": [6.08, 10.27, 3.39], "O85": [8.66, 7.05, 4.75], "O86": [10.09, 7.01, 2.05], "O87": [5.94, 1.32, 6.31], "O88": [4.17, 8.82, 1.79], "O89": [1.47, 7.77, 0.44], "O90": [5.23, 10.69, 0.02], "Zn91": [7.69, 8.19, 7.76], "Zn92": [10.29, 6.86, 8.16], "Zn93": [1.55, 6.1, 4.72], "Zn94": [0.2, 3.35, 3.21], "Zn95": [1.78, 3.77, 0.58], "Zn96": [10.51, 10.23, 7.29], "Zn97": [5.43, 7.18, 9.97], "Zn98": [4.33, 2.7, 6.2], "Zn99": [8.96, 9.74, 2.29], "Zn100": [1.98, 9.57, 5.04], "Zn101": [7.74, 6.07, 6.13], "Zn102": [6.83, 1.35, 2.84], "Zn103": [2.18, 1.23, 9.48], "Zn104": [4.72, 1.74, 0.7], "Zn105": [6.16, 8.3, 2.34], "F106": [4.47, 0.85, 4.49]}}, "gap_in_hse06_ev": 2.78, "gap_in_r2scan_ev": 1.63, "levels": [{"charges": "0/−1", "above_valence_edge_in_hse06_ev": 1.33, "below_conduction_edge_in_hse06_ev": 1.46, "above_valence_edge_in_r2scan_ev": 0.52, "notes_on_hse06": ["Here the spin changes on the atoms beside the F, and hardly on the F itself."]}], "vertical_levels": [{"from_charge": "0", "to_charge": "−1", "above_valence_edge_in_hse06_ev": 3.17, "below_conduction_edge_in_hse06_ev": -0.39, "notes_on_hse06": ["Here it lies within the conduction band."]}], "states_in_hse06": [{"charge": "0", "unpaired_electrons": 1, "carriers": "on or beside the defect", "lowest_of_the_charges_tried_at_fermi_levels": "below 1.33 eV", "formation_energy_in_hse06_ev": -0.58, "formation_energy_in_r2scan_ev": -0.92, "bonds_of_the_added_F": "Ga at 2.00, Zn at 2.05 Å", "atoms_with_most_spin": [{"atom": "O84", "spin": 0.9, "from_the_added_atom_angstrom": 2.3, "bonds": "Zn at 2.05, Zn at 2.17, In at 2.21 Å"}], "unpaired_electrons_tried_in_either_method": [1], "starts": {"HSE06": 1, "r²SCAN": 13}, "largest_force_ev_per_angstrom": 0.022, "relaxed_positions_of_atoms_that_moved_over_0.15_angstrom": {"Ga4": [3.96, -0.51, 3.22], "In22": [7.27, 10.54, 5.41], "In23": [9.71, 1.32, 0.74], "O35": [9.4, 3.95, 2.01], "O40": [5.0, 7.27, 3.84], "O48": [7.71, 8.55, 1.12], "O55": [1.95, 6.71, 2.94], "O78": [8.9, 2.7, 10.25], "O79": [7.05, 5.67, 2.96], "O82": [9.48, 9.89, 4.31], "O84": [7.12, 9.2, 3.66], "Zn99": [8.81, 9.65, 2.38], "Zn102": [7.07, 1.68, 2.83], "Zn105": [6.34, 7.8, 2.39], "F106": [5.76, 0.3, 3.58]}}, {"charge": "−1", "unpaired_electrons": 0, "lowest_of_the_charges_tried_at_fermi_levels": "above 1.33 eV", "formation_energy_in_hse06_ev": 0.75, "formation_energy_in_r2scan_ev": -0.4, "correction_included_in_hse06_ev": 0.07, "bonds_of_the_added_F": "Zn at 2.14, In at 2.14 Å", "other_minima": [{"uncorrected_energy_over_this_in_hse06_ev": 0.23, "unpaired_electrons": 0}], "unpaired_electrons_tried_in_either_method": [0], "starts": {"HSE06": 2, "r²SCAN": 11}, "largest_force_ev_per_angstrom": 0.032, "relaxed_positions_of_atoms_that_moved_over_0.15_angstrom": {"O49": [5.67, 3.8, 5.19], "O64": [6.76, 0.7, 9.11], "O68": [3.65, 0.97, 2.23], "O70": [5.79, 6.31, 5.92], "O83": [2.84, 2.28, 5.11], "O84": [6.19, 10.07, 3.32], "O87": [6.1, 1.34, 6.51], "Zn98": [4.42, 2.59, 6.12], "F106": [5.12, 1.45, 4.21]}}]}